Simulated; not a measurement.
{"formula": "Y2CoC4", "space_group": "Ibam", "property": "relaxed structure and formation energy", "method": {"name": "r²SCAN", "program": "dft", "known_error": "On magnetic metals in our tests, it missed measured formation enthalpies by 0.08 eV per atom and volumes by 2% on average. Its competing phases and elements may have used any of our builds. Put on one zero, their energies agreed within 0.13 meV per atom in nine of ten, but about one magnetic run in fifty ended in another state."}, "notes": ["A learned potential took the relaxation's first steps, and DFT finished it. No distortion of lower symmetry was looked for, except any that an order of spins or orbitals brings, so the crystal may be unstable against one.", "The hull is built from a list of measured and predicted phases of these elements, in the same method. Most of those were relaxed by a learned potential and then loosely by DFT, which in a few left the potential's cell as it was.", "In our tests the cohesive energies of 22 transition metals missed by 0.4 eV per atom on average, and a compound carries its elements' errors in proportion.", "The states at the Fermi level are averaged over about 0.1 eV.", "A label such as C1 counts that element's sites, in the structure's order.", "The formation energy is relative to hcp Y (ferromagnetic in r²SCAN, unlike the real metal; the moments lower that metal by about 40 meV per Y atom), ferromagnetic fcc Co (lower in r²SCAN than its usual form) and graphite.", "Our list of phases has no other structure of this formula, so none was compared.", "r²SCAN puts the magnetic metals Cr, Fe and Co too low in energy beside many of their compounds, so one that has been made can seem unstable, most of all where that element is among its competing phases. In our tests, the formation energies of CoSb, Co₂P, Zr₂Co, HfCo₂, FeGe, FeSi and Cr₃Si lay about 0.1 to 0.2 eV per atom above measured ones, but those of Pt's alloys with Cr or Fe (CrPt₃, FePt, FePt₃ and Fe₃Pt) lay about as far below.", "r²SCAN can give a metal moments that are too large, or that the real one lacks, and can choose the wrong order."], "values": {"formation_energy_eV_per_atom": -0.369, "energy_above_hull_meV_per_atom": 30, "cohesive_energy_eV_per_atom": 6.57, "band_gap_eV": 0.0, "states_at_fermi_level_per_eV_per_atom": 0.21, "unenhanced_sommerfeld_coefficient_mJ_per_K2_per_mol_of_atoms": 0.49, "density_g_per_cm3": 5.24, "volume_Å3_per_atom": 12.9, "magnetic_order": "ferromagnetic", "kind_of_order_is_decided_in_this_method": true, "net_moment_μB_per_formula_unit": 0.79, "dimensions_of_bonding": 3, "is_polar": false, "nearest_neighbours_Å": {"C–C": 1.35, "Co–C": 1.93, "Y–C": 2.4}, "neighbours": {"Y": "9 C at 2.40 to 2.89 Å, 2 Co at 3.15 Å and 7 Y at 3.47 to 3.76 Å", "Co": "4 C at 1.93 Å, 2 Co at 2.52 Å and 4 Y at 3.15 Å", "C1": "1 C at 1.35 Å and 5 Y at 2.40 to 2.62 Å", "C2": "1 C at 1.35 Å, 2 Co at 1.93 Å and 4 Y (1 at 2.51, 1 at 2.67 and 2 at 2.89 Å)"}, "lowest_mixture_of_other_formulas": [{"formula": "YCoC2", "space_group": "Cc", "share_of_atoms": 0.571, "formation_energy_eV_per_atom": -0.387, "structure_is_by_analogy": true}, {"formula": "Y4C7", "space_group": "P2_1/c", "share_of_atoms": 0.393, "formation_energy_eV_per_atom": -0.451, "structure_is_from": "the Materials Project"}, {"formula": "C", "share_of_atoms": 0.036}], "energy_above_that_mixture_meV_per_atom": 30}, "structure": {"cell": {"a": 7.432, "b": 9.656, "c": 5.033}, "sites": [["Y", "8j", 0.1606, 0.3556, 0], ["Co", "4a", 0, 0, 0.25], ["C", "8j", 0.161, 0.6269, 0], ["C", "8j", 0.1678, 0.0795, 0]], "relaxed_in": "r²SCAN", "before_relaxation": {"source": "a calculated one, made by putting other elements into a structure from the Materials Project or the Crystallography Open Database and relaxing it with the learned potential PET-OMat", "space_group": "Ibam", "cell": {"a": 7.453, "b": 9.657, "c": 5.062}, "sites": [["Y", "8j", 0.1589, 0.3553, 0], ["Co", "4a", 0, 0, 0.25], ["C", "8j", 0.1612, 0.6269, 0], ["C", "8j", 0.1681, 0.0774, 0]]}}, "notes_on_the_results": {"notes": ["Through its 9 C, Y shares faces with 4 Y, edges with 7 Y and 2 Co, and corners with 2 Y and 4 Co. Through its 4 C, Co shares edges with 4 Y and 2 Co, and corners with 8 Y.", "The relaxed crystal is itself among the listed phases, one built by analogy with a form of Y₂FeC₄.", "Its electrons could fill whole bands, but these overlap the next by at least 0.74 eV."]}, "run_times": {"relaxation_and_ground_state": ["The learned potential PET-OMat, first guess at the structure, which DFT may not use (14 atoms): 12 s on 4 vCPUs (AMD EPYC).", "r²SCAN single point, 2 runs (14 atoms): 11 s (256 k-points, light settings) and 12 s (45 k-points, spin-polarised) on 4 vCPUs (AMD EPYC).", "r²SCAN single point, 15 runs (spin-polarised): from 8 s (14 atoms, 320 k-points, light settings) to 82 s (56 atoms, 160 k-points) on 16 vCPUs (AMD EPYC), summing to 7.4 min.", "r²SCAN relaxation, 4 runs (spin-polarised): from 18 s (14 atoms, 256 k-points, 6 steps) to 59 s (56 atoms, 60 k-points, 5 steps) on 16 vCPUs (AMD EPYC), summing to 2.5 min.", "r²SCAN single point with band energies (14 atoms, 640 k-points, bands at 228 k-points, spin-polarised): 23 s on 16 vCPUs (AMD EPYC).", "Together these used 2.8 vCPU-hours."]}}